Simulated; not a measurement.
{"formula": "K2Cu3P4O12F4", "space_group": "P2_1/c", "property": "lattice thermal conductivity", "of": {"temperature_K": 300}, "method": {"name": "the phonons' Boltzmann equation with three-phonon, four-phonon and isotope scattering but none by spins, and wave-like tunnelling between branches, on forces from r²SCAN", "program": "The DFT code, and phono3py 4.13, with our own scripts for the force constants, the four-phonon rates and the isotopes' scattering", "known_error": "In our test of r²SCAN near 300 K on 7 crystals with such strongly damped phonons, it was typically a factor of 1.4 from the measured value, and mostly too low. None of those was a metal or a magnet, or held hydrogen. Our first tests had four-phonon rates from the quartic constants alone. With this record's method, on r²SCAN's or r²SCAN+rVV10's forces from the DFT code, 68 crystals' conductivities near 300 K lay a median of 12% above their measured values, and missed them by a factor of 1.3 on average. Most of those have no molecular ion."}, "notes": ["The conductivity is a mean over directions, for the perfect lattice as it is at 0 K, whether or not that survives to this temperature.", "The force constants were fitted to the forces in 70 randomly displaced supercells, with Born charges found by perturbation theory with PBEsol+U, on the crystal as relaxed in that, with a U of 7 eV on Cu.", "The forces are those of the ferrimagnetic state that was calculated, at 0 K. Heat that the spins carry is left out, and so is their scattering of phonons. That scattering would lower the lattice's part, above all where the spins are disordered. In our test at 300 K, MnF₂, MnO and MnTe, and NiO and Fe₂O₃ with a U, came out at 0.7 to 1.4 times their measured conductivities, but Cr₂O₃ at 3.4 times.", "The strongest bonds set the cubic forces' share, which says little of a loosely held atom.", "The carriers' medians are weighted by the heat that each mode carries, and that of the free path needn't be the product of the other two. These medians follow whichever modes still carry the heat, so more scattering can raise them.", "Branches are counted from the lowest at each wavevector.", "The phonons' mesh has 81 wavevectors, and a listed mode's share of the heat is that of all its equivalent wavevectors together. The modes nearest Γ also stand for the longer waves that the mesh misses, so their shares, and those of the lowest frequencies, depend on the mesh.", "Tunnelling between branches is in the conductivity, and is left out of the shares of the heat and of the medians.", "An element's sites are numbered in the order in which the structure lists them.", "The heat capacity and the diffusivity too are the vibrations' alone.", "Wavevectors q are in the reciprocal axes of the conventional cell.", "The remaining notes are on the crystal's structure and ground state.", "r²SCAN can choose the wrong magnetic order, or give one to a crystal that really has none."], "caution": "Some of these results are doubtful; see the notes after them.", "values": {"conductivity_W_per_m_K": 0.95, "conductivity_by_axis_W_per_m_K": {"a": 0.91, "b": 1.1, "c": 0.62}, "principal_conductivities_W_per_m_K": [0.62, 1.1, 1.1], "isotopically_pure_conductivity_W_per_m_K": 0.95, "conductivity_in_100_nm_grains_W_per_m_K": 0.88, "conductivity_by_axis_within_one_100_nm_grain_W_per_m_K": {"a": 0.84, "b": 1.1, "c": 0.57}, "frequency_below_which_heat_is_carried_in_100_nm_grains_cm-1": {"50%": 40, "90%": 232}, "percent_of_heat_by_the_lowest_three_branches_in_100_nm_grains": 58, "lattice_thermal_diffusivity_mm2_per_s": 0.42, "isochoric_heat_capacity_MJ_per_m3_K": 2.26, "heat_carriers": {"median_free_path_nm": 10, "median_speed_km_per_s": 2.1, "median_lifetime_ps": 3.6, "percent_of_heat_capacity_that_carries_half_the_heat": 0.49}, "frequency_below_which_heat_is_carried_cm-1": {"50%": 37, "90%": 211}, "percent_of_heat_by_frequency_cm-1": {"0 to 50": 64, "50 to 100": 15, "100 to 150": 6, "150 to 200": 5, "200 to 250": 3, "250 to 300": 2, "300 to 350": 1, "over 350": 5}, "percent_of_heat_by_branch": {"1": 25, "2": 27, "3": 11, "4": 3, "5": 3, "6": 2, "7 to 150": 30}, "modes_that_carry_the_most_heat": [{"branch": 1, "at": "q = (0, 0, 1/3)", "equivalent_wavevectors": 2, "frequency_cm-1": 24, "speed_km_per_s": 2.7, "lifetime_ps": 12, "percent_of_heat": 5.3}, {"branch": 2, "at": "q = (0, 1/9, 0)", "equivalent_wavevectors": 2, "frequency_cm-1": 20, "speed_km_per_s": 2.7, "lifetime_ps": 17, "percent_of_heat": 4.6}, {"branch": 3, "at": "q = (1/3, 0, −1/3)", "equivalent_wavevectors": 2, "frequency_cm-1": 37, "speed_km_per_s": 3.5, "lifetime_ps": 5.7, "percent_of_heat": 4.2}, {"branch": 2, "at": "q = (0, 0, 1/3)", "equivalent_wavevectors": 2, "frequency_cm-1": 25, "speed_km_per_s": 2.4, "lifetime_ps": 12, "percent_of_heat": 4.0}, {"branch": 2, "at": "q = (0, 1/9, 1/3)", "equivalent_wavevectors": 4, "frequency_cm-1": 30, "speed_km_per_s": 2.4, "lifetime_ps": 7.2, "percent_of_heat": 4.0}, {"branch": 1, "at": "q = (1/3, 0, −1/3)", "equivalent_wavevectors": 2, "frequency_cm-1": 24, "speed_km_per_s": 2.8, "lifetime_ps": 8.4, "percent_of_heat": 3.9}, {"branch": 1, "at": "q = (0, 1/9, 0)", "equivalent_wavevectors": 2, "frequency_cm-1": 18, "speed_km_per_s": 2.4, "lifetime_ps": 16, "percent_of_heat": 3.4}, {"branch": 2, "at": "q = (1/3, 1/9, 0)", "equivalent_wavevectors": 4, "frequency_cm-1": 39, "speed_km_per_s": 2.4, "lifetime_ps": 5.7, "percent_of_heat": 3.2}], "heat_capacity_weighted_anharmonic_linewidth_percent_of_frequency": 4.1, "cubic_forces_at_classical_thermal_displacements_percent_of_harmonic": 15, "four_phonon_percent_of_heat_carrying_phonons_scattering": 12, "tunnelling_percent_of_conductivity": 41}, "structure": {"cell": {"a": 11.32, "b": 5.126, "c": 13.813, "beta": 127.09}, "sites": [["K", "4e", 0.3087, 0.0245, 0.971], ["Cu", "2a", 0, 0, 0], ["Cu", "4e", 0.2841, 0.5131, 0.1753], ["P", "4e", 0.0246, 0.504, 0.889], ["P", "4e", 0.4316, 0.013, 0.3143], ["O", "4e", 0.0707, 0.7162, 0.4312], ["O", "4e", 0.1013, 0.1881, 0.4963], ["O", "4e", 0.1382, 0.5489, 0.2049], ["O", "4e", 0.3192, 0.5963, 0.6885], ["O", "4e", 0.408, 0.204, 0.8288], ["O", "4e", 0.4073, 0.0563, 0.6267], ["F", "4e", 0.097, 0.0563, 0.3242], ["F", "4e", 0.405, 0.6424, 0.8993]], "relaxed_in": "r²SCAN", "starting_structure": "a measured one from the Crystallography Open Database"}, "ground_state": {"method": "r²SCAN", "program": "dft", "energy_above_hull_meV_per_atom": 0, "magnetic_order": "ferrimagnetic", "kind_of_order_is_decided_in_this_method": false}, "notes_on_the_results": {"notes": ["The isotopes' scattering is by Tamura's formula, with each atom's density of modes from our own sum over 6,666 wavevectors, in place of phono3py's widths.", "The four-phonon rates are our own sum of the golden rule. Beside the quartic constants, their amplitude has the cubic ones in second order, which cancel much of the quartic term where stiff bonds swing.", "Resonances, which the three-phonon rates already count, are subtracted from the four-phonon ones, and a rate that then falls below zero is set to zero.", "The direction of the lowest principal value lies 2° from c.", "The conductivity may not be converged, since the mesh of phonons has only 81 wavevectors.", "The conductivity would be 9% higher without four-phonon scattering, and unchanged in the relaxation-time approximation.", "Our own correction for the longest sound waves, which phono3py's mesh samples poorly, gives 13% of the conductivity.", "The grains' walls are taken to scatter every phonon. The conductivity in grains includes 0.39 W/(m K) of tunnelling, which was calculated again with the walls' scattering added to the modes' widths. The values by axis within one grain include tunnelling.", "Tunnelling isn't calculated again for the mean values without four-phonon scattering and with one isotope of each element, but is held at 0.39 W/(m K).", "By the fitted force constants, the lowest optical mode at Γ is 56 cm⁻¹, with 36% of its kinetic energy on Cu (21% on Cu2 and 15% on Cu1), 28% on O, 18% on F (12% on F2) and 14% on P (11% on P1); and the lowest mode of the waves that double the cell, at q = (0, 0, 1/2), is 34 cm⁻¹, with 30% of its kinetic energy on Cu (20% on Cu2 and 10% on Cu1), 29% on O, 18% on P and 13% on F. Under 40 cm⁻¹ the fit can be off by tens of cm⁻¹, and can hide a weak instability. A mode can be low because its atoms are heavy, so these shares needn't show which atom is held most loosely.", "At 300 K its phonons are strongly damped. Heat then also shifts their frequencies, which is left out, and can change the value by a third or more.", "A separate calculation of its harmonic spectrum, by frozen waves, found no imaginary mode at its own wavevectors.", "The remaining notes are on the crystal's structure and ground state.", "The magnetic order is undecided, since the lowest states are too close to rank with confidence.", "The gap depends on the order: in r²SCAN and on the same k-points, another state, with opposed spins and no net moment, has a gap that is 0.23 eV wider.", "Without a U, the gap in r²SCAN of a compound with moments on an open d shell can be several times too narrow."]}, "run_times": {"this_property": ["Drawing of randomly displaced supercells: 9 s on 4 vCPUs (Intel Xeon).", "r²SCAN single point, 74 runs (spin-polarised): from 63 s (200 atoms, 4 k-points) to 6.0 min (250 atoms, 2×2×2 k-mesh) on 16 vCPUs, summing to 3.3 h.", "PBEsol+U single point, 3 runs (50 atoms, spin-polarised): from 16 s (16 k-points) to 50 s (70 k-points) on 16 vCPUs (Intel Xeon), summing to 82 s.", "PBEsol+U search for the lowest filling of the orbitals (50 atoms, 9 k-points, spin-polarised, light settings): 2.3 min on 4 vCPUs (Intel Xeon).", "PBEsol+U relaxation (50 atoms, 16 k-points, spin-polarised, 7 steps): 74 s on 16 vCPUs (Intel Xeon).", "PBEsol+U single point with band energies, 3 runs (50 atoms, 70 k-points, spin-polarised): from 76 s (bands at 15 k-points) to 1.8 min (bands at 47 k-points) on 16 vCPUs (Intel Xeon), summing to 4.5 min.", "PBEsol+U DFPT permittivity and Born charges with their ground state (50 atoms, 24 k-points, further k-points of its own for the field's response, spin-polarised): 2.3 min on 16 vCPUs (AMD EPYC).", "phono3py and our own script, phonon Boltzmann transport with three-phonon scattering and randomly sampled four-phonon processes, after a fit of force constants to given forces (50 atoms, 81 three-phonon q-points): 41 min on 16 vCPUs (AMD EPYC).", "Together these used 66 vCPU-hours."]}}